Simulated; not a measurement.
{"formula": "Ca2MnIr3", "space_group": "R-3m", "property": "Bader charges", "method": {"name": "r²SCAN, with Bader's analysis of the density", "program": "our DFT code", "known_error": "In our tests on over 100 crystals, our DFT code's and VASP's mean charges of an element differed by 0.01 e in the median, and by about 0.3 e at most, in perchlorates, where our DFT code's match a calculation with all the electrons."}, "notes": ["A Bader charge is not an oxidation state: in a salt it's usually smaller, and in an alloy it also counts how the atoms share the space.", "Our own script averages the atoms' charges, and gives any maximum of the density on a bond between two like atoms of a non-metal or metalloid to those atoms.", "Electrons between the atoms, as in an electride, count as an atom's unless the density has a maximum there.", "The values leave out spin–orbit coupling.", "The remaining notes are on the crystal's structure and ground state.", "r²SCAN can give a metal moments that are too large, or that the real one lacks, and can choose the wrong order."], "caution": "The crystal's structure or ground state is in some doubt; see the notes after the results.", "structure": {"cell": {"a": 5.446, "c": 12.493}, "sites": [["Ca", "6c", 0, 0, 0.3769], ["Mn", "3a", 0, 0, 0], ["Ir", "9d", 0.5, 0, 0.5]], "relaxed_in": "r²SCAN", "starting_structure": "a calculated one from the Alexandria database"}, "values": {"mean_charges_e": {"Ca": 1.35, "Mn": 0.62, "Ir": -1.1}, "mean_basin_volumes_Å3": {"Ca": 12.3, "Mn": 12.8, "Ir": 23.2}}, "ground_state": {"method": "r²SCAN", "program": "our DFT code", "energy_above_hull_meV_per_atom": 0, "magnetic_order": "antiferromagnetic"}, "notes_on_the_results": {"notes": ["The remaining notes are on the crystal's structure and ground state.", "In its magnetic order, a distortion strains the crystal by up to 0.3%, which is averaged out in the structure that is given."]}, "run_times": {"this_property": ["Our DFT code, r²SCAN single point with Bader charges (12 atoms, 512 k-points, spin-polarised): 43 s on 16 vCPUs (AMD EPYC)."]}}